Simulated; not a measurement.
{"formula": "MgCuBi", "space_group": "F-43m", "property": "shifts of the vibrations at Γ with pressure", "method": {"name": "harmonic modes at Γ, from force constants by perturbation theory in r²SCAN, in cells with 2% less and more volume, with the shape and atoms relaxed", "program": "The DFT code, with our own scripts for the modes and their slopes", "known_error": "In our only test on a metal, Sb, the slope was nearly twice the measured one, while in 14 insulators without moments, half of 62 measured slopes, all under 10 cm⁻¹ per GPa, were met within 0.4."}, "notes": ["A Grüneisen parameter is −d ln ν/d ln V, and a slope is that times the frequency over the bulk modulus, both at zero pressure and 0 K.", "In our tests, two codes' Grüneisen parameters differed by up to 0.15 for lines above 170 cm⁻¹, and mostly by up to 0.4 for those from 90 to 150, and none under 90 was compared. For a line near 90 cm⁻¹ that pressure softens fast, they were −5.9 and −4.4.", "In our tests on 20 non-magnetic metals in r²SCAN, 1.5 times the k-points along each axis changed the highest line's Grüneisen parameter by 3% or less in 18, and by 10 and 14% in the other two.", "The k-points can move a metal's low modes far: in our tests a denser mesh raised one by half in one metal, and made a large imaginary one real in another.", "The vibrations are calculated without spin–orbit coupling, which can shift them with such heavy atoms."], "caution": "Some of these results are doubtful; see the notes after them.", "structure": {"cell": {"a": 6.36}, "sites": [["Mg", "4a", 0, 0, 0], ["Cu", "4c", 0.25, 0.25, 0.25], ["Bi", "4b", 0.5, 0.5, 0.5]], "relaxed_in": "r²SCAN", "starting_structure": "a calculated one from the Materials Project"}, "values": {"highest_mode_slope_cm-1_per_GPa": 6.4, "highest_mode_gruneisen_parameter": 2.16, "least_gruneisen_parameter_of_modes_from_50_cm-1": 2.16, "modes": [{"frequency_cm-1": 142, "symmetry": "T2", "allowed_in": "Raman and infrared", "gruneisen_parameter": 2.2, "slope_cm-1_per_GPa": 4.8, "kinetic_energy_and_motion": "Cu 62%, Bi 29%; stretches Cu–Bi"}, {"frequency_cm-1": 191, "symmetry": "T2", "allowed_in": "Raman and infrared", "gruneisen_parameter": 2.16, "slope_cm-1_per_GPa": 6.4, "kinetic_energy_and_motion": "Mg 83%, Cu 16%"}], "bulk_modulus_GPa": 64}, "ground_state": {"method": "r²SCAN", "program": "dft", "energy_above_hull_meV_per_atom": 29, "magnetic_order": "none"}, "notes_on_the_results": {"notes": ["If it's really a metal, free electrons largely hide the infrared lines.", "A separate calculation of its harmonic spectrum, by frozen waves, found no imaginary mode at its own wavevectors."]}, "run_times": {"this_property": ["r²SCAN relaxation in a fixed cell, 3 runs (3 atoms, 15×15×15 k-mesh, 1 step): 14 to 15 s each on 4 vCPUs (AMD EPYC), summing to 44 s.", "r²SCAN DFPT Γ-point phonons with their ground state, 3 runs (3 atoms, 15×15×15 k-mesh): 1.9 to 2.0 min each on 16 vCPUs (AMD EPYC), summing to 5.8 min.", "Together these used 97 vCPU-minutes."]}}